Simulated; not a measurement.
{"step": "IrH(CO)4* → Ir(CO)4* + H*", "covered_by": "NH*, 6 in the cell, or 5.8 a nm²", "face": "Ir(111)", "about": "Part of a network of reactions for the thermal atomic layer deposition of Ir on itself. The slab was cut from the crystal at rev-vdW-DF2's lattice (a = 3.859 Å), and is 11.1 Å thick, with its lowest 67% of atoms held. In rev-vdW-DF2's tests of this slab with Cl, CO and an adatom, a finer k-mesh than the energies' moved an energy of adsorption by up to 0.02 eV (1.0%), a wider cell (where the site was the same) by 0.05 eV (2.3%), and more held layers by 0.06 eV (2.9%), where the percentages are of those energies' mean size.", "method": "Plane-wave PAW DFT in our DFT code. rev-vdW-DF2 made the structures and vibrations, from starts that learned potentials proposed, and r²SCAN+rVV10, optB88-vdW and RPBE are single points on those structures. optB88-vdW is close kin to rev-vdW-DF2, so their agreement shows little. RPBE has no dispersion, so it binds large fragments too weakly, to the slab and to each other. A star marks what is adsorbed. Energies are electronic, with no zero-point energy unless they say so. PET-MAD ran with D3 dispersion. The slab is Ir96, with its lowest 64 atoms held, in a cell of 1.03 nm² by 30 Å, with a dipole correction. Its k-mesh is 2×2 shifted for structures and 3×3 shifted for energies, which are extrapolated from a Gaussian smearing of 0.2 eV. Each energy had a search for lower electronic states. rev-vdW-DF2's also tested for a magnet, and the other methods have spin only where it found one. In a bond or a structure the slab's atoms are marked (s) and the layer's (l), and z is from the slab's highest atom under the layer alone. Atoms count as bonded within 1.22 times the sum of their covalent radii plus 0.1 Å, and hollows of different stacking aren't told apart. Wavenumbers are with the slab held still, so by the reduced mass the stretch of a bond to one of its atoms is too low, by up to about half where that atom is much the lighter. The layer is held still too, so the stretch of a heavy atom's bond to one of its light atoms can be several times too low. The layer's copies are spectators, and whatever the equation names is added to them. Every structure has that same count, which stay whole on the slab but are arranged anew, and its energy is taken against the layer alone, as its own search arranged it, which needn't be the lowest way. What is added can squeeze the spectators into the rest of a small cell, which can cost more than on a wide face at this coverage. Only a metal atom that is added, bare or in a complex, may bond to spectators, and not if one of its ligands is their like. Any other bond to one counts as another species, and so as another step. Whether such a layer would form, or last at a process's temperature, isn't tested here. Each reactant and product is at its lowest found, in a cell of its own with the whole layer. But IrH(CO)4* was sought by landing the free molecule, so a lower form may lie behind a barrier. A path may pass through such a form, and the values still count from the given one.", "the_layer_alone_in_rev-vdW-DF2": {"copies_by_their_bonds": {"N to 3 Ir": 6}}, "search": "The learned potential PET-MAD began 18 scans and 40 guesses with the bonds half made, tried tops in 80 further arrangements of the spectators, and refined the lowest. DFT tried 3 of its lowest paths, and a lower one may exist. Moves between sites, of the spectators too, are taken to be faster than the step.", "known_errors": ["Against 15 barriers of small molecules on Ru, Rh, Ir and NiAl, derived from measurements (three are those of functionals that match molecular beams, one of them RPBE), the mean absolute error was 0.41 eV (46% of the mean size) in rev-vdW-DF2, 0.50 (55%) in r²SCAN+rVV10, 0.35 (39%) in optB88-vdW and 0.16 (18%) in RPBE. On average rev-vdW-DF2 put the 7 from the gas 0.56 eV (77%) too low, the 5 splittings on the surface 0.29 eV (31%) too low and the 3 recombinations 0.28 eV (22%) too high. In rev-vdW-DF2, 29 differences between them of over 0.2 eV (0.87 on average) were 58% off, and 86% had the right sign. So rev-vdW-DF2 missed our pass mark (0.2 eV and 25%, with differences under 50% off and 85% right in sign). RPBE met it. Trends between faces are barely tested. No measured case had a halogen, a precursor or a large ligand, or was on Mo or a silicide.", "In all 26 whole reactions that were checked against tabulated enthalpies (of metal halides, carbonyls and RuO₄), all four methods put the way from the gaseous precursor to the film too far uphill, by a mean 1.6 to 1.9 eV a molecule (47% to 57% of the mean size). Their spread doesn't show this error, and how it's shared among the steps is unknown.", "That check is of clean faces. Among spectators only two values were checked, water's binding among O on Ru and CO's barrier to burning among O on Rh (with 0.44 of a layer, against the measured 0.5), and the mean absolute error was 0.18 eV (20% of the mean size) in rev-vdW-DF2, 0.33 (37%) in r²SCAN+rVV10, 0.18 (21%) in optB88-vdW and 0.27 (30%) in RPBE. These are too few for a pass.", "A lower arrangement may exist. A fragment that is no step's reactant has seldom had such a start.", "Of 161 random states and tops on covered faces, a search twice as long from another seed found one lower by over 0.1 eV for 29 (18%), by 1.12 eV at most, and only a higher one for 25. It found one for 1 of the 2 that had none.", "In 14 random cases with no spin in the narrower cells, VASP's r²SCAN+rVV10 gave the saddles' heights over their two ends within 0.008 eV of this program's on average (1.0% of their mean size), and 0.04 eV at worst."], "outcome": "The top is a saddle that was converged on DFT's forces, with a negative curvature along its mode. DFT relaxations from its two sides gave the structures before and after it. Those could stop at 0.05 eV/Å, so either may be a shelf and no true minimum.", "top_above_the_reactants_eV": {"covered": {"rev-vdW-DF2": 0.11, "r²SCAN+rVV10": 0.14, "optB88-vdW": 0.12, "RPBE": 0.11, "range": "0.03 eV, 25% of their mean size (0.03 eV without RPBE)"}}, "top_above_the_free_molecule_eV": {"covered": {"rev-vdW-DF2": -2.6, "r²SCAN+rVV10": -3.24, "optB88-vdW": -2.53, "RPBE": -0.6, "range": "2.64 eV, 118% of their mean size (0.71 eV without RPBE)", "signs": "agree"}}, "entrance": "PET-MAD pressed the molecule through the layer onto the slab and lifted it off in several ways, and DFT relaxed only the highest point of the lowest one or two, with the height of its centre held and springs that keep its bonds from stretching far, which can raise it. A point whose layer then moved by over 0.8 Å is passed over, so the easiest way in may be lower. It lay 4.1 Å from the slab, and at -0.34 eV against the free molecule in rev-vdW-DF2. So no clear barrier over the gas was seen, but the potential may hide one further in.", "rates": {"about": "By transition-state theory, at kT/h over the highest in free energy of the top and the two sides, with no tunnelling, diffusion or count of equivalent paths. Where two fragments meet, a constant is per site, and is to be multiplied by both coverages. The adsorbate's atoms vibrate harmonically on a rigid slab, with imaginary modes and those under 50 cm⁻¹ raised to that, which understates the entropy of what is loosely bound. They leave out the layer's own vibrations and the entropy of its arrangements. The products apart have no energy here, so no rise to them is counted.", "°C": [200, 300, 400], "forward": {"rev-vdW-DF2_zero_point_change_to_the_top_eV": -0.05, "rev-vdW-DF2_prefactor_over_the_top_at_300_°C_per_s": "1.3e+13", "log10_rate_constant_per_s": {"rev-vdW-DF2": [12.4, 12.6, 12.7], "r²SCAN+rVV10": [12.1, 12.3, 12.5], "optB88-vdW": [12.3, 12.5, 12.7], "RPBE": [12.4, 12.6, 12.7], "range": [0.3, 0.3, 0.2], "range_without_RPBE": [0.3, 0.3, 0.2]}}, "from_the_gas": {"about": "Of an ideal gas that is trapped at every collision, and then either leaves or takes this step, on 15 sites a nm². It assumes a free way to where the path begins, which may be a ready hole in the layer, so the real chance may be orders of magnitude lower.", "collisions_per_site_and_s_at_10_Pa": [4600.0, 4200.0, 3900.0], "log10_chance_per_collision_if_the_way_in_is_free": {"rev-vdW-DF2": [0.0, 0.0, 0.0], "r²SCAN+rVV10": [0.0, 0.0, 0.0], "optB88-vdW": [0.0, 0.0, 0.0], "RPBE": [-0.2, -0.8, -1.4], "range": [0.2, 0.8, 1.4], "range_without_RPBE": [0.0, 0.0, 0.0]}}}, "in_rev-vdW-DF2": {"apart": {"IrH(CO)4*": "Ir to 3 Ir; C to 1 Ir (×2); H to 1 Ir", "H*": "H to 1 Ir"}, "along_the_path": {"before": {"eV_against_the_top_on_the_structures_mesh": -0.11, "parting_Ir1–H10_Å": 1.89, "bonded": "Ir to 3 Ir; C to 1 Ir (×2); H to 1 Ir"}, "top": {"eV_against_the_top_on_the_structures_mesh": 0.0, "parting_Ir1–H10_Å": 2.54, "bonded": "Ir to 3 Ir; C to 1 Ir (×2); H to 1 Ir"}, "after": {"eV_against_the_top_on_the_structures_mesh": -0.22, "parting_Ir1–H10_Å": 3.71, "bonded": "Ir to 3 Ir; C to 1 Ir (×2); H to 2 Ir"}}, "at_the_top": {"bonds_to_the_slab_Å": {"Ir1–Ir(s)": [2.63, 2.69, 2.89], "C6–Ir(s)": [2.02], "C8–Ir(s)": [1.87], "H10–Ir(s)": [1.63]}, "own_bonds_Å": {"Ir1–C2": 1.88, "C2–O3": 1.16, "Ir1–C4": 1.91, "C4–O5": 1.15, "Ir1–C6": 2.05, "C6–O7": 1.2, "Ir1–C8": 2.44, "C8–O9": 1.18}, "bader_charge_e": -0.46, "bader_charges_e": {"Ir1": 0.55, "C2": 0.97, "O3": -1.12, "C4": 0.96, "O5": -1.1, "C6": 0.78, "O7": -1.13, "C8": 0.83, "O9": -1.13}, "work_function_eV": {"the_layer_alone": 3.56, "with_it": 4.58}, "wavenumbers_cm-1": "335i 44 55 60 66 75 78 82 91 143 205 309 366 389 393 422 430 453 463 472 483 495 511 522 654 1676 1830 1923 1964 2016", "to_the_nearest_spectators_Å": ["O9–H(l) 2.17", "C6–N(l) 2.56", "H10–N(l) 2.61"]}}, "notes": ["The clean face's top is no saddle."], "doubts": ["Some of these results are doubtful; see the notes after them."], "notes_on_the_results": {"doubts": ["In rev-vdW-DF2 5 of 7 starts of IrH(CO)4* didn't stay as they were. The lowest of those became IrH(CO)3* + CO*, 0.10 eV below the given state, which may be short-lived."]}, "run_times": ["a search for a fragment's layers with the learned potential PET-MAD (136 atoms): 1,955 s on 16 vCPUs (AMD EPYC).", "anneals by molecular dynamics, and relaxations with a learned potential, and not DFT (108 atoms): 122 s on one shared H100.", "relaxations with a learned potential, and not DFT (108 atoms): 1 s on one shared H100.", "rev-vdW-DF2 relaxation of a slab in our DFT code, 5 runs (108 atoms): 86 to 143 s each on 16 vCPUs (AMD EPYC).", "rev-vdW-DF2 single point on a slab in our DFT code, with a search for lower electronic states, 4 runs (108 to 118 atoms): 41 to 806 s each on 16 vCPUs (AMD EPYC, Intel Xeon).", "a search for a fragment's poses with the learned potential PET-MAD (106 atoms): 2,146 s on 16 vCPUs (AMD EPYC).", "a search for a step's saddles with the learned potential PET-MAD, 2 runs (106 to 118 atoms): 1,081 to 2,263 s each on 16 vCPUs (AMD EPYC).", "a search for a fragment's poses among spectators with the learned potential PET-MAD (118 atoms): 1,115 s on 16 vCPUs (Intel Xeon).", "rev-vdW-DF2 search for a saddle and its ends in our DFT code, with the learned potential PET-MAD choosing the steps (118 atoms): 1,924 s on 16 vCPUs (Intel Xeon).", "r²SCAN+rVV10 single point on a slab in our DFT code, with a search for lower electronic states, 2 runs (108 to 118 atoms): 210 to 277 s each on 16 vCPUs (AMD EPYC).", "optB88-vdW single point on a slab in our DFT code, with a search for lower electronic states, 2 runs (108 to 118 atoms): 69 to 96 s each on 16 vCPUs (AMD EPYC).", "RPBE single point on a slab in our DFT code, with a search for lower electronic states, 2 runs (108 to 118 atoms): 71 to 147 s each on 16 vCPUs (AMD EPYC, Intel Xeon).", "rev-vdW-DF2 force constants of an adsorbate by finite differences in our DFT code, 2 runs (118 atoms): 811 to 826 s each on 16 vCPUs (AMD EPYC)."]}